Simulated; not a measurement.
{"material": "HfRh₃ on GaAs(001)", "family": "metallic compounds on III–V and II–VI semiconductors", "design": {"semiconductor": "GaAs", "face": "(001)", "contact": "HfRh3"}, "name": "HfRh₃ on GaAs(001)", "semiconductor": "GaAs", "semiconductor_face": "(001)", "contact": "HfRh3", "contact_structure": "relaxed from COD 1537856", "contact_space_group": "Pm-3m", "spin": "none, so any magnetic order is left out", "terminating_element": null, "segregated_element": null, "method": "Periodic cells of alternating semiconductor and contact, each with two interfaces and its own orientation of the contact, which takes the strain. The learned potential PET-MAD chose each cell's endings and arrangement. Our DFT code then relaxed all but the semiconductor's middle in r²SCAN (PAW, 480 eV). A barrier joins r²SCAN's Fermi level to the bulk's HSE06 band edges through the electrostatic potential in that middle, with spin–orbit coupling in the valence edge. It and the interface energy are means of the cell's two interfaces. The interface energy is against the bulk semiconductor and the strained contact, whose strain energy is the learned potential's, at the chemical potentials given, which are in the middle of any range that is left free, and against the pure element for any added atoms. That with no reservoir has each cell at the potentials that favour it least, of those that the two crystals allow. A relaxation has settled once its forces are under 0.12 eV/Å and the next step promises under 0.03 eV, or once they are under 0.35 eV/Å and two steps have gained under 0.03 eV.", "check_against_measurements": {"summary": "This method failed its comparison with measurements on such contacts. Against 47 published barriers of cleanly laid contacts on III–V crystals, nearly all pure metals and two on an antimony-covered face, it was 0.30 eV off (root mean square), and 0.19 eV too low on average. The difference between two contacts on one crystal was 0.22 eV off, which is worse than the 0.17 eV of predicting none, though the difference between two semiconductors under one metal did beat that. These compounds, the ordered alloys and interface energies are unchecked. So these values are this method's, and aren't known to be a real contact's.", "properties": {}}, "notes": ["arsenic's chemical potential is against its layers as r²SCAN relaxed them, which lie much further apart than in grey arsenic", "every interface is clean and at 0 K; the search lets the outer 3 to 4 Å of each crystal mix, which for a reactive metal can take up most or all of the contact, as that may be only 11 Å thick", "the search is short and can miss the lowest arrangement, and the barriers have no image lowering or band bending", "the k-mesh is shifted to leave out the zone's centre, so states at a band's very edge aren't sampled; a negative barrier means that the Fermi level lies in the band, and its size is rough", "VASP supplied the band edges' small steps from the k-mesh to the true extrema, and the spin–orbit shift"], "caution": "Some of these results are doubtful; see the notes after them.", "electron_barrier_eV": 0.55, "hole_barrier_eV": 0.68, "hse06_band_gap_eV": 1.23, "interface_energy_J_per_m2": 0.3, "interface_energy_with_no_reservoir_J_per_m2": 0.89, "values_are": "means over the cells", "cells_without_a_result": 0, "barrier_standard_error_eV": 0.2, "barrier_standard_error_is": "from these cells' scatter", "chemical_potentials_against_the_elements_eV": {"Ga": -0.45, "As": -0.45, "Hf": -1.56, "Rh": -0.52}, "cells": [{"contact_face": "(100)", "contact_strains_percent": [2.4, 2.4], "area_angstrom2": 64.3, "formula": "As36Ga33Hf16Rh39", "electron_barrier_eV": 0.34, "hole_barrier_eV": 0.88, "interface_energy_J_per_m2": 0.17, "k_mesh": [4, 4, 1], "largest_force_eV_per_angstrom": 0.048, "relaxation_settled": true, "thickest_mixed_layer_angstrom": 0.6, "contact_atoms": 55, "contact_atoms_over_3.6_angstrom_from_the_semiconductors": 35, "structure_from_the_learned_potential": {"lattice_angstrom": [[8.019, 0.0, 0.0], [0.0, 8.019, 0.0], [1.995, 2.016, 37.887]], "species": ["Rh", "Rh", "Rh", "Rh", "Rh", "Rh", "Rh", "Rh", "Ga", "Hf", "Hf", "Hf", "Hf", "Rh", "Rh", "Rh", "As", "As", "As", "As", "Ga", "Ga", "Ga", "Ga", "As", "As", "As", "As", "Ga", "Ga", "Ga", "Ga", "As", "As", "As", "As", "Ga", "Ga", "Ga", "Ga", "As", "As", "As", "As", "Ga", "Ga", "Ga", "Ga", "As", "As", "As", "As", "Ga", "Ga", "Ga", "Ga", "As", "As", "As", "As", "Ga", "Ga", "Ga", "Ga", "As", "As", "As", "As", "Ga", "Ga", "Ga", "Ga", "As", "As", "As", "As", "Ga", "Ga", "Ga", "Ga", "As", "As", "As", "As", "Rh", "Rh", "Rh", "Rh", "Hf", "Hf", "Hf", "Hf", "Rh", "Rh", "Rh", "Rh", "Rh", "Rh", "Rh", "Rh", "Hf", "Hf", "Hf", "Hf", "Rh", "Rh", "Rh", "Rh", "Rh", "Rh", "Rh", "Rh", "Rh", "Rh", "Rh", "Rh", "Hf", "Hf", "Hf", "Hf", "Rh", "Rh", "Rh", "Rh"], "cartesian_positions_angstrom": [[2.002, 4.001, -15.126], [6.031, 4.001, -15.126], [4.016, 2.068, -15.116], [4.016, 5.936, -15.117], [0.005, 6.005, -15.093], [0.006, 1.997, -15.093], [6.073, 8.011, -15.048], [1.959, 8.011, -15.045], [4.017, 8.014, -13.656], [1.97, 5.928, -13.342], [6.059, 2.077, -13.341], [1.969, 2.077, -13.34], [6.058, 5.929, -13.34], [4.017, 4.002, -13.12], [8.025, 4.004, -13.112], [8.026, 8.014, -13.074], [4.012, 5.868, -11.434], [4.012, 2.133, -11.434], [0.002, 6.037, -11.409], [0.002, 1.971, -11.407], [2.02, 2.006, -9.92], [6.002, 6.007, -9.921], [2.021, 6.006, -9.92], [6.001, 2.007, -9.92], [6.002, 8.016, -8.532], [2.019, 8.015, -8.532], [1.999, 4.006, -8.512], [6.023, 4.007, -8.512], [0.0, -0.002, -7.104], [4.011, 4.008, -7.09], [4.01, -0.002, -7.08], [0.0, 4.008, -7.074], [4.01, 6.01, -5.68], [4.01, 2.004, -5.68], [8.02, 6.019, -5.684], [8.02, 1.995, -5.683], [6.015, 2.005, -4.253], [6.015, 6.015, -4.253], [2.005, 2.005, -4.253], [2.005, 6.015, -4.253], [6.015, 4.01, -2.835], [6.015, 0.0, -2.835], [2.005, 4.01, -2.835], [2.005, 0.0, -2.835], [0.0, 0.0, -1.418], [0.0, 4.01, -1.418], [4.01, 0.0, -1.418], [4.01, 4.01, -1.418], [0.0, 2.005, 0.0], [0.0, 6.015, 0.0], [4.01, 2.005, 0.0], [4.01, 6.015, 0.0], [2.005, 6.015, 1.418], [2.005, 2.005, 1.418], [6.015, 6.015, 1.418], [6.015, 2.005, 1.418], [2.005, 0.0, 2.835], [2.005, 4.01, 2.835], [6.015, 0.0, 2.835], [6.015, 4.01, 2.835], [4.01, 4.01, 4.253], [4.01, 0.0, 4.253], [8.019, 4.01, 4.253], [8.019, 0.0, 4.253], [4.009, 6.014, 5.68], [4.008, 2.004, 5.68], [8.018, 6.014, 5.679], [8.019, 2.004, 5.679], [6.013, 6.017, 7.09], [6.014, 2.008, 7.088], [2.003, 2.009, 7.089], [2.003, 6.017, 7.09], [6.013, 4.01, 8.521], [2.004, 4.011, 8.522], [2.004, 8.022, 8.52], [6.013, 8.022, 8.52], [8.018, 8.021, 9.92], [4.008, 4.011, 9.921], [-0.001, 4.012, 9.92], [4.008, 0.002, 9.92], [4.006, 6.014, 11.433], [8.016, 6.014, 11.433], [-0.004, 2.005, 11.433], [4.007, 2.005, 11.433], [2.001, 6.014, 13.106], [6.01, 2.004, 13.106], [6.01, 6.014, 13.105], [2.001, 2.004, 13.106], [-0.005, 8.02, 13.333], [-0.004, 4.01, 13.333], [4.005, 8.019, 13.333], [4.004, 4.01, 13.333], [4.006, 2.004, 15.077], [-0.004, 6.014, 15.077], [-0.003, 2.004, 15.078], [4.007, 6.014, 15.077], [6.011, 4.01, 15.086], [2.001, 8.019, 15.086], [6.01, 8.018, 15.086], [2.001, 4.009, 15.086], [4.005, 4.012, 17.031], [4.005, 0.003, 17.031], [8.012, 4.012, 17.031], [8.013, 0.003, 17.031], [6.012, 6.016, 17.014], [6.012, 2.006, 17.014], [2.003, 6.016, 17.01], [2.002, 2.006, 17.014], [6.011, 4.007, 18.928], [6.011, 8.025, 18.929], [2.002, 4.012, 18.925], [2.002, 8.02, 18.925], [4.005, 6.016, 18.934], [4.011, 2.007, 18.934], [0.0, 6.016, 18.934], [-0.007, 2.007, 18.934], [4.002, 4.0, 20.822], [4.002, 0.018, 20.822], [8.016, 4.001, 20.822], [8.017, 0.018, 20.821], [6.012, 6.017, 20.825], [6.012, 2.007, 20.895], [2.002, 6.017, 20.846], [2.002, 2.008, 20.851]]}, "structure_relaxed_in_r2scan": {"lattice_angstrom": [[8.019, 0.0, 0.0], [0.0, 8.019, 0.0], [1.996, 2.012, 37.855]], "species": ["Rh", "Rh", "Rh", "Rh", "Rh", "Rh", "Rh", "Rh", "Ga", "Hf", "Hf", "Hf", "Hf", "Rh", "Rh", "Rh", "As", "As", "As", "As", "Ga", "Ga", "Ga", "Ga", "As", "As", "As", "As", "Ga", "Ga", "Ga", "Ga", "As", "As", "As", "As", "Ga", "Ga", "Ga", "Ga", "As", "As", "As", "As", "Ga", "Ga", "Ga", "Ga", "As", "As", "As", "As", "Ga", "Ga", "Ga", "Ga", "As", "As", "As", "As", "Ga", "Ga", "Ga", "Ga", "As", "As", "As", "As", "Ga", "Ga", "Ga", "Ga", "As", "As", "As", "As", "Ga", "Ga", "Ga", "Ga", "As", "As", "As", "As", "Rh", "Rh", "Rh", "Rh", "Hf", "Hf", "Hf", "Hf", "Rh", "Rh", "Rh", "Rh", "Rh", "Rh", "Rh", "Rh", "Hf", "Hf", "Hf", "Hf", "Rh", "Rh", "Rh", "Rh", "Rh", "Rh", "Rh", "Rh", "Rh", "Rh", "Rh", "Rh", "Hf", "Hf", "Hf", "Hf", "Rh", "Rh", "Rh", "Rh"], "cartesian_positions_angstrom": [[2.007, 4.005, -15.114], [6.018, 4.005, -15.114], [4.012, 2.07, -15.134], [4.012, 5.94, -15.135], [0.003, 6.015, -15.068], [0.003, 1.995, -15.068], [6.068, 8.015, -15.052], [1.958, 8.015, -15.052], [4.012, 8.014, -13.674], [1.987, 5.93, -13.347], [6.037, 2.08, -13.346], [1.987, 2.08, -13.346], [6.038, 5.93, -13.347], [4.012, 4.006, -13.117], [8.022, 4.005, -13.069], [8.022, 8.015, -13.056], [4.011, 5.891, -11.41], [4.012, 2.12, -11.41], [0.002, 6.032, -11.408], [0.002, 1.979, -11.407], [2.015, 2.014, -9.932], [6.007, 6.002, -9.933], [2.015, 6.003, -9.932], [6.007, 2.013, -9.932], [6.005, 8.017, -8.531], [2.017, 8.018, -8.53], [1.995, 4.008, -8.508], [6.027, 4.008, -8.509], [0.001, -0.001, -7.115], [4.011, 4.008, -7.105], [4.011, -0.001, -7.094], [0.0, 4.008, -7.08], [4.01, 6.01, -5.675], [4.01, 2.007, -5.675], [8.02, 6.021, -5.673], [8.02, 1.996, -5.673], [6.015, 2.005, -4.253], [6.015, 6.015, -4.253], [2.005, 2.005, -4.253], [2.005, 6.015, -4.253], [6.015, 4.01, -2.835], [6.015, 0.0, -2.835], [2.005, 4.01, -2.835], [2.005, 0.0, -2.835], [0.0, 0.0, -1.418], [0.0, 4.01, -1.418], [4.01, 0.0, -1.418], [4.01, 4.01, -1.418], [0.0, 2.005, 0.0], [0.0, 6.015, 0.0], [4.01, 2.005, 0.0], [4.01, 6.015, 0.0], [2.005, 6.015, 1.418], [2.005, 2.005, 1.418], [6.015, 6.015, 1.418], [6.015, 2.005, 1.418], [2.005, 0.0, 2.835], [2.005, 4.01, 2.835], [6.015, 0.0, 2.835], [6.015, 4.01, 2.835], [4.01, 4.01, 4.253], [4.01, 0.0, 4.253], [8.019, 4.01, 4.253], [8.019, 0.0, 4.253], [4.008, 6.015, 5.675], [4.008, 2.005, 5.675], [8.017, 6.015, 5.675], [8.018, 2.005, 5.675], [6.012, 6.016, 7.104], [6.012, 2.006, 7.103], [2.002, 2.006, 7.104], [2.002, 6.016, 7.102], [6.01, 4.01, 8.527], [2.001, 4.011, 8.526], [2.001, 8.02, 8.526], [6.01, 8.021, 8.526], [8.015, 8.021, 9.941], [4.005, 4.011, 9.941], [-0.004, 4.012, 9.941], [4.005, 0.001, 9.941], [4.006, 6.016, 11.43], [8.012, 6.016, 11.43], [-0.002, 2.006, 11.428], [4.0, 2.006, 11.428], [1.999, 6.017, 13.086], [6.008, 2.007, 13.081], [6.008, 6.016, 13.083], [1.999, 2.007, 13.084], [-0.008, 8.022, 13.355], [-0.008, 4.011, 13.355], [4.005, 8.022, 13.355], [4.004, 4.011, 13.355], [4.003, 2.007, 15.072], [-0.008, 6.016, 15.072], [-0.005, 2.007, 15.072], [4.005, 6.016, 15.072], [6.008, 4.008, 15.088], [1.999, 8.02, 15.085], [6.008, 8.025, 15.088], [1.999, 4.013, 15.085], [4.003, 4.01, 17.036], [4.003, 0.004, 17.036], [8.013, 4.01, 17.036], [8.013, 0.004, 17.036], [6.008, 6.016, 16.995], [6.008, 2.007, 17.002], [1.999, 6.017, 16.993], [1.999, 2.007, 16.997], [6.008, 4.005, 18.928], [6.008, 8.028, 18.928], [1.999, 4.014, 18.924], [1.999, 8.02, 18.924], [3.999, 6.017, 18.904], [4.016, 2.007, 18.909], [-0.002, 6.017, 18.904], [-0.019, 2.007, 18.91], [3.986, 4.004, 20.791], [3.986, 0.011, 20.791], [8.03, 4.004, 20.791], [8.03, 0.011, 20.791], [6.008, 6.017, 20.794], [6.008, 2.007, 20.877], [1.998, 6.017, 20.846], [1.999, 2.007, 20.822]]}}, {"contact_face": "(100)", "contact_strains_percent": [2.4, 2.4], "area_angstrom2": 80.4, "formula": "As45Ga41Hf15Rh50", "electron_barrier_eV": 0.75, "hole_barrier_eV": 0.48, "interface_energy_J_per_m2": 0.42, "k_mesh": [4, 4, 1], "largest_force_eV_per_angstrom": 0.034, "relaxation_settled": true, "thickest_mixed_layer_angstrom": 1.3, "contact_atoms": 65, "contact_atoms_over_3.6_angstrom_from_the_semiconductors": 30, "structure_from_the_learned_potential": {"lattice_angstrom": [[4.01, 8.019, 0.0], [-8.019, 4.01, 0.0], [-4.405, -2.746, 36.228]], "species": ["Rh", "Rh", "Rh", "Hf", "Hf", "Rh", "Hf", "Hf", "Hf", "Rh", "Rh", "Rh", "Rh", "Rh", "As", "As", "As", "Ga", "As", "Rh", "Rh", "Rh", "As", "Ga", "Ga", "Ga", "Ga", "Ga", "As", "As", "As", "As", "As", "Ga", "Ga", "Ga", "Ga", "Ga", "As", "As", "As", "As", "As", "Ga", "Ga", "Ga", "Ga", "Ga", "As", "As", "As", "As", "As", "Ga", "Ga", "Ga", "Ga", "Ga", "As", "As", "As", "As", "As", "Ga", "Ga", "Ga", "Ga", "Ga", "As", "As", "As", "As", "As", "Ga", "Ga", "Ga", "Ga", "Ga", "As", "As", "As", "As", "As", "Ga", "Ga", "Ga", "Ga", "Ga", "As", "As", "As", "As", "As", "Ga", "Ga", "Ga", "Ga", "Ga", "As", "Rh", "Rh", "Rh", "As", "As", "As", "Rh", "Rh", "Rh", "Rh", "Rh", "As", "Rh", "Rh", "Rh", "Hf", "Hf", "Hf", "Hf", "Rh", "Hf", "Rh", "Rh", "Rh", "Rh", "Rh", "Rh", "Rh", "Rh", "Rh", "Rh", "Rh", "Hf", "Hf", "Hf", "Hf", "Hf", "Rh", "Rh", "Rh", "Rh", "Rh", "Rh", "Rh", "Rh", "Rh", "Rh", "Rh", "Rh", "Rh", "Rh", "Rh"], "cartesian_positions_angstrom": [[0.46, 6.751, -14.481], [-1.863, 9.972, -14.464], [-2.731, 4.346, -14.459], [0.895, 9.524, -14.445], [-2.356, 7.188, -14.419], [-0.288, 1.125, -14.418], [-5.518, 4.787, -14.417], [-4.703, 10.408, -14.407], [0.078, 3.93, -14.4], [-5.12, 7.595, -14.313], [-6.705, 6.404, -12.348], [-1.318, 5.464, -12.349], [1.528, 5.351, -12.354], [-1.5, 2.524, -12.345], [-3.482, 3.909, -12.258], [-0.045, 7.431, -12.262], [-4.284, 8.52, -12.155], [-2.515, 10.27, -12.177], [0.119, 0.364, -12.139], [-4.017, 6.162, -12.004], [-0.188, 9.765, -11.696], [2.018, 7.982, -11.136], [0.012, 3.933, -11.044], [-2.392, 6.029, -10.115], [-5.614, 6.01, -10.109], [2.075, 5.841, -9.959], [-2.441, 2.127, -9.941], [-1.589, 10.005, -9.732], [-5.984, 4.066, -8.547], [-2.037, 7.952, -8.533], [2.004, 8.022, -8.553], [-2.089, 4.084, -8.521], [-5.938, 7.926, -8.49], [-0.015, 3.995, -7.15], [-8.004, 4.037, -7.14], [-0.018, 7.958, -7.121], [-4.032, 4.02, -7.039], [-3.982, 8.04, -7.033], [-4.015, 1.971, -5.688], [-4.01, 6.023, -5.639], [-4.001, 10.063, -5.677], [-0.005, 2.009, -5.693], [0.003, 5.981, -5.684], [2.005, 6.015, -4.253], [-2.005, 2.005, -4.253], [-2.005, 6.015, -4.253], [-2.005, 10.024, -4.253], [-6.015, 6.015, -4.253], [2.005, 8.019, -2.835], [-2.005, 4.01, -2.835], [-2.005, 8.019, -2.835], [-6.015, 4.01, -2.835], [2.005, 4.01, -2.835], [-4.01, 8.019, -1.418], [4.01, 8.019, -1.418], [0.0, 4.01, -1.418], [0.0, 8.019, -1.418], [-4.01, 4.01, -1.418], [-4.01, 10.024, 0.0], [0.0, 2.005, 0.0], [0.0, 6.015, 0.0], [-4.01, 2.005, 0.0], [-4.01, 6.015, 0.0], [-2.005, 6.015, 1.418], [-2.005, 10.024, 1.418], [-6.015, 6.015, 1.418], [2.005, 6.015, 1.418], [-2.005, 2.005, 1.418], [-2.005, 8.019, 2.835], [-6.015, 4.01, 2.835], [2.005, 4.01, 2.835], [2.005, 8.019, 2.835], [-2.005, 4.01, 2.835], [0.0, 4.01, 4.253], [0.0, 8.019, 4.253], [-4.01, 4.01, 4.253], [-4.01, 8.019, 4.253], [0.0, 0.0, 4.253], [0.009, 6.005, 5.688], [-4.053, 2.022, 5.664], [-3.983, 6.0, 5.671], [-4.018, 10.032, 5.693], [0.012, 2.0, 5.654], [-2.027, 2.021, 7.016], [-5.988, 5.988, 7.07], [-1.986, 5.977, 7.123], [2.003, 6.009, 7.138], [-2.03, 10.093, 7.143], [-1.995, 8.038, 8.498], [1.902, 8.104, 8.481], [-5.967, 7.949, 8.496], [-1.939, 3.937, 8.548], [-6.042, 4.06, 8.592], [-3.926, 7.758, 9.942], [-0.159, 0.474, 9.927], [0.075, 3.564, 9.963], [-0.091, 8.099, 10.03], [-3.591, 3.839, 10.349], [2.194, 6.057, 10.891], [-5.85, 4.393, 11.098], [-3.608, 5.943, 11.617], [-0.174, 1.994, 11.922], [-1.329, 5.745, 11.982], [-5.872, 6.582, 12.128], [-2.612, 2.068, 12.113], [-1.855, 8.083, 12.149], [0.684, 4.68, 12.179], [-4.32, 11.361, 12.208], [0.858, 7.647, 12.223], [-4.498, 8.56, 12.232], [-2.072, 10.411, 12.23], [-3.914, 3.803, 13.886], [-1.494, 0.828, 14.17], [-0.693, 6.377, 14.229], [2.14, 6.068, 14.246], [-6.719, 4.483, 14.23], [-3.47, 6.777, 14.241], [-1.105, 3.593, 14.246], [-3.092, 9.654, 14.288], [-0.323, 9.161, 14.289], [-6.303, 7.239, 14.33], [-2.714, 2.418, 16.081], [-5.079, 5.574, 16.068], [0.483, 4.841, 16.118], [-1.91, 8.005, 16.114], [-4.29, 11.266, 16.1], [0.081, 2.014, 16.093], [-2.32, 5.178, 16.072], [-4.701, 8.418, 16.122], [0.925, 7.633, 16.129], [-5.487, 2.837, 16.092], [-1.108, 3.612, 18.021], [-3.506, 6.813, 18.015], [2.114, 6.027, 18.025], [-0.298, 9.236, 18.024], [-6.714, 4.419, 18.017], [-1.495, 0.815, 18.029], [-3.888, 4.005, 18.021], [-6.312, 7.208, 18.001], [-0.711, 6.415, 18.03], [-3.098, 9.651, 18.015], [-2.678, 2.386, 19.964], [-5.111, 5.604, 19.921], [0.522, 4.813, 19.943], [-1.917, 8.027, 19.931], [-4.32, 11.259, 19.984], [0.092, 2.023, 19.966], [-2.294, 5.205, 19.964], [-4.695, 8.427, 19.93], [0.908, 7.613, 19.951], [-5.518, 2.829, 19.934]]}, "structure_relaxed_in_r2scan": {"lattice_angstrom": [[4.01, 8.019, 0.0], [-8.019, 4.01, 0.0], [-4.399, -2.764, 36.202]], "species": ["Rh", "Rh", "Rh", "Hf", "Hf", "Rh", "Hf", "Hf", "Hf", "Rh", "Rh", "Rh", "Rh", "Rh", "As", "As", "As", "Ga", "As", "Rh", "Rh", "Rh", "As", "Ga", "Ga", "Ga", "Ga", "Ga", "As", "As", "As", "As", "As", "Ga", "Ga", "Ga", "Ga", "Ga", "As", "As", "As", "As", "As", "Ga", "Ga", "Ga", "Ga", "Ga", "As", "As", "As", "As", "As", "Ga", "Ga", "Ga", "Ga", "Ga", "As", "As", "As", "As", "As", "Ga", "Ga", "Ga", "Ga", "Ga", "As", "As", "As", "As", "As", "Ga", "Ga", "Ga", "Ga", "Ga", "As", "As", "As", "As", "As", "Ga", "Ga", "Ga", "Ga", "Ga", "As", "As", "As", "As", "As", "Ga", "Ga", "Ga", "Ga", "Ga", "As", "Rh", "Rh", "Rh", "As", "As", "As", "Rh", "Rh", "Rh", "Rh", "Rh", "As", "Rh", "Rh", "Rh", "Hf", "Hf", "Hf", "Hf", "Rh", "Hf", "Rh", "Rh", "Rh", "Rh", "Rh", "Rh", "Rh", "Rh", "Rh", "Rh", "Rh", "Hf", "Hf", "Hf", "Hf", "Hf", "Rh", "Rh", "Rh", "Rh", "Rh", "Rh", "Rh", "Rh", "Rh", "Rh", "Rh", "Rh", "Rh", "Rh", "Rh"], "cartesian_positions_angstrom": [[0.468, 6.729, -14.428], [-1.844, 9.96, -14.383], [-2.73, 4.4, -14.423], [0.896, 9.523, -14.421], [-2.352, 7.203, -14.414], [-0.299, 1.158, -14.376], [-5.523, 4.786, -14.418], [-4.707, 10.419, -14.407], [0.07, 3.937, -14.407], [-5.138, 7.582, -14.288], [-6.716, 6.405, -12.371], [-1.292, 5.474, -12.362], [1.526, 5.3, -12.377], [-1.509, 2.522, -12.309], [-3.523, 3.866, -12.275], [-0.052, 7.455, -12.233], [-4.26, 8.515, -12.159], [-2.529, 10.3, -12.119], [0.121, 0.358, -12.113], [-4.01, 6.124, -12.099], [-0.207, 9.768, -11.663], [2.005, 7.988, -11.101], [0.012, 3.918, -11.076], [-2.376, 6.058, -10.158], [-5.594, 5.998, -10.145], [2.131, 5.834, -9.98], [-2.462, 2.121, -9.891], [-1.548, 10.02, -9.666], [-5.982, 4.101, -8.524], [-2.05, 7.941, -8.519], [2.014, 8.035, -8.535], [-2.092, 4.11, -8.516], [-5.938, 7.921, -8.486], [-0.019, 3.998, -7.145], [-8.0, 4.046, -7.127], [-0.021, 7.952, -7.125], [-4.024, 4.029, -7.027], [-3.99, 8.034, -7.022], [-4.014, 1.968, -5.688], [-4.011, 6.025, -5.626], [-4.001, 10.065, -5.673], [-0.006, 2.018, -5.682], [0.004, 5.981, -5.68], [2.005, 6.015, -4.253], [-2.005, 2.005, -4.253], [-2.005, 6.015, -4.253], [-2.005, 10.024, -4.253], [-6.015, 6.015, -4.253], [2.005, 8.019, -2.835], [-2.005, 4.01, -2.835], [-2.005, 8.019, -2.835], [-6.015, 4.01, -2.835], [2.005, 4.01, -2.835], [-4.01, 8.019, -1.418], [4.01, 8.019, -1.418], [0.0, 4.01, -1.418], [0.0, 8.019, -1.418], [-4.01, 4.01, -1.418], [-4.01, 10.024, 0.0], [0.0, 2.005, 0.0], [0.0, 6.015, 0.0], [-4.01, 2.005, 0.0], [-4.01, 6.015, 0.0], [-2.005, 6.015, 1.418], [-2.005, 10.024, 1.418], [-6.015, 6.015, 1.418], [2.005, 6.015, 1.418], [-2.005, 2.005, 1.418], [-2.005, 8.019, 2.835], [-6.015, 4.01, 2.835], [2.005, 4.01, 2.835], [2.005, 8.019, 2.835], [-2.005, 4.01, 2.835], [0.0, 4.01, 4.253], [0.0, 8.019, 4.253], [-4.01, 4.01, 4.253], [-4.01, 8.019, 4.253], [0.0, 0.0, 4.253], [0.007, 6.009, 5.684], [-4.053, 2.022, 5.658], [-3.974, 6.007, 5.67], [-4.023, 10.032, 5.688], [0.012, 2.0, 5.645], [-2.024, 2.017, 7.006], [-5.985, 5.982, 7.057], [-1.98, 5.985, 7.122], [1.994, 6.012, 7.129], [-2.029, 10.095, 7.125], [-1.992, 8.056, 8.492], [1.871, 8.107, 8.477], [-5.984, 7.946, 8.475], [-1.919, 3.938, 8.527], [-6.128, 4.06, 8.554], [-3.955, 7.798, 9.903], [-0.175, 0.453, 9.934], [0.07, 3.578, 9.98], [-0.092, 8.138, 10.057], [-3.544, 3.854, 10.36], [2.207, 6.076, 10.99], [-5.806, 4.339, 11.039], [-3.61, 5.985, 11.586], [-0.134, 1.988, 11.941], [-1.38, 5.723, 12.027], [-5.857, 6.496, 12.163], [-2.588, 2.077, 12.151], [-1.869, 8.104, 12.166], [0.66, 4.698, 12.185], [-4.241, 11.326, 12.219], [0.898, 7.669, 12.251], [-4.528, 8.512, 12.241], [-1.923, 10.473, 12.368], [-3.945, 3.786, 13.834], [-1.463, 0.813, 14.146], [-0.679, 6.399, 14.218], [2.147, 6.058, 14.258], [-6.732, 4.479, 14.269], [-3.463, 6.795, 14.261], [-1.108, 3.589, 14.249], [-3.114, 9.606, 14.272], [-0.3, 9.134, 14.325], [-6.32, 7.257, 14.31], [-2.71, 2.417, 16.072], [-5.067, 5.565, 16.045], [0.473, 4.836, 16.113], [-1.91, 7.985, 16.118], [-4.28, 11.25, 16.109], [0.089, 2.019, 16.097], [-2.33, 5.164, 16.059], [-4.705, 8.401, 16.123], [0.94, 7.627, 16.147], [-5.485, 2.825, 16.081], [-1.102, 3.605, 18.032], [-3.511, 6.8, 18.025], [2.116, 6.0, 18.027], [-0.29, 9.227, 18.02], [-6.708, 4.415, 18.009], [-1.497, 0.806, 18.035], [-3.894, 4.004, 18.005], [-6.32, 7.205, 18.006], [-0.71, 6.403, 18.033], [-3.098, 9.634, 18.017], [-2.681, 2.386, 19.952], [-5.107, 5.592, 19.925], [0.526, 4.794, 19.967], [-1.925, 8.023, 19.935], [-4.315, 11.255, 19.962], [0.103, 2.018, 19.974], [-2.293, 5.195, 19.975], [-4.698, 8.412, 19.947], [0.905, 7.601, 19.94], [-5.516, 2.827, 19.92]]}}], "notes_on_the_results": {"notes": ["in cells 1 and 2 the two interfaces together are rich in the semiconductor's anions, as the search could choose among a face's endings and add atoms; a real contact with fewer to draw on could have another barrier", "the search could add or remove atoms at the chemical potentials given, as if from a reservoir, and the interface energy includes what that gained; had the two crystals been their only source, with pure elements left over, the same cells would give 0.89 J/m², or less if those elements reacted in turn", "the calculated gap is 0.2 to 0.4 eV narrower than the measured one"]}, "run_times": ["structure search with the learned potential PET-MAD, 4 runs (123 to 151 atoms): 530 to 1,261 s each on 16 vCPUs (AMD EPYC, Intel Xeon).", "r²SCAN relaxation in our DFT code, 2 runs (124 to 151 atoms): 183 to 290 s each on 16 vCPUs (AMD EPYC).", "r²SCAN single point in our DFT code (124 atoms): 987 s on 16 vCPUs (AMD EPYC).", "r²SCAN single point in our DFT code (151 atoms): 492 s on 60 vCPUs (Intel Xeon)."]}